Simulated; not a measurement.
{"formula": "Cs3(AsF6)F", "space_group": "P4/mbm", "property": "refractive index and optical absorption", "method": {"name": "r²SCAN by independent particles, moved to HSE06's gap, without excitons, local fields, phonons or spin–orbit coupling", "program": "dft", "known_error": "We have no test on magnets, and in our tests on 54 other crystals with direct gaps over 1.2 eV, it missed the refractive index measured below the gap by 3% on average."}, "notes": ["The onsets share the error of HSE06's gap. We have no test on such magnets, and in our tests on 44 magnetic insulators of 3d metals HSE06 missed the measured gap by 0.7 eV on average.", "The remaining notes are on the crystal's structure and ground state.", "r²SCAN can choose the wrong magnetic order, or give one to a crystal that really has none."], "caution": "Some of these results are doubtful; see the notes after them.", "values": {"refractive_index_at_long_wavelengths": 1.57, "electronic_permittivity": 2.46, "refractive_index_at_589_nm": 1.48, "refractive_index_at_589_nm_by_polarisation": {"across c": 1.45, "along c": 1.53}, "birefringence_at_long_wavelengths": 0.01, "birefringence_at_589_nm": 0.085, "abbe_number": null, "onset_of_direct_absorption_at_1_per_μm_eV": 1.91, "onset_above_band_gap_eV": 0.08, "onset_of_direct_absorption_at_10_per_μm_eV": 1.91, "direct_absorption_at_589_nm_per_μm": 0, "efficiency_of_an_ideal_solar_cell_0.5_μm_thick_by_direct_absorption_percent": 2.7}, "structure": {"cell": {"a": 8.441, "c": 6.333}, "sites": [["Cs", "2a", 0, 0, 0], ["Cs", "4h", 0.1911, 0.6911, 0.5], ["As", "2d", 0, 0.5, 0], ["F", "2b", 0, 0, 0.5], ["F", "4g", 0.1585, 0.6585, 0], ["F", "8k", 0.3889, 0.8889, 0.2141]], "relaxed_in": "r²SCAN", "starting_structure": "a calculated one from the Alexandria database"}, "ground_state": {"method": "r²SCAN", "program": "dft", "energy_above_hull_meV_per_atom": 67, "magnetic_order": "antiferromagnetic"}, "notes_on_the_results": {"notes": ["Every transition is moved up by 0.96 eV, which makes the least direct gap 1.91 eV, as in HSE06. The band gap in HSE06 is 1.83 eV, and without phonons nothing is absorbed between the two.", "The transition across r²SCAN's least direct gap, at X, is weak: its Kane energy 2|p|²/m is 0.06 eV, as a mean over polarisations (0.09 across c and 0.00 along c). No transition at that point up to 3.0 eV higher has a mean Kane energy of 1 eV. But absorption is strong just above that gap, so the transition across the least direct gap doesn't describe the edge.", "Up to 9 eV, the mean ε₂, smoothed by 0.1 eV, has a peak of 2.4 at 6.5 eV.", "The mean index doesn't rise from 656 nm to 486, where it is 2.02 and 1.55, so it has no Abbe number.", "Sunlight (AM1.5G) offers 18.8 mA/cm² above the band gap of 1.83 eV, of which a film 500 nm thick on a mirror, with no reflection at its front, absorbs 2.0 by direct transitions. With only the radiative loss of a perfect absorber with that gap, a film's efficiency would be 2.7%. That is as uncertain as the absorption near the edge.", "The shift exceeds the gap that it corrects, so the strength of the absorption near the edge is uncertain. Where that absorption is strong, the index is uncertain too, even at long wavelengths. In a magnet one shift for all transitions is crude, and those within an ion's own shell, which colour many such crystals, are missing.", "The remaining notes are on the crystal's structure and ground state.", "Where a spin is spread over several atoms, as here, the gap in r²SCAN was typically about half of HSE06's in our tests."]}, "run_times": {"this_property": ["HSE06 single point (22 atoms, 16 k-points, spin-polarised): 31 s on 16 vCPUs (Intel Xeon).", "r²SCAN single point with independent-particle optics (22 atoms, 96 k-points, 48-point k-mesh for the optics, 178 bands, k·p interpolation between the k-points, spin-polarised): 47 s on 16 vCPUs (Intel Xeon).", "r²SCAN single point with independent-particle optics (22 atoms, 96 k-points, 1 k-point for the optics, 31 empty bands, spin-polarised): 44 s on 16 vCPUs (Intel Xeon).", "Together these used 33 vCPU-minutes."]}}